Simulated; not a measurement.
{"formula": "La", "space_group": "P6_3/mmc", "property": "dilute substitutional solute", "of": {"solute": "Se"}, "method": {"name": "r²SCAN supercell, relaxed in a fixed cell and corrected for its strain", "program": "dft", "known_error": "In pure non-magnetic metals, plain r²SCAN missed 22 measured heats of solution by 0.13 eV on average and up to 0.5, 32 changes of volume by 0.6 Å³ and up to 3.8, with transition metals' the worst, and 18 bindings with a vacancy by 0.07 eV and up to 0.2, and all three heats at saturation were 0.3 to 0.7 eV too high."}, "notes": ["Those differ slightly, which adds to the error of any difference between the runs, and can by itself fail a check.", "One atom of Se took the place of one of La in a supercell of 48 atoms that repeats every 12.0 Å, and the atoms were relaxed in the fixed cell. Each of two unlike sites was calculated.", "An element's sites are numbered in the order in which the structure lists them."], "structure": {"cell": {"a": 3.782, "c": 12.036}, "sites": [["La", "2a", 0, 0, 0], ["La", "2c", "1/3", "2/3", 0.25]], "relaxed_in": "r²SCAN", "starting_structure": "a measured one from the Crystallography Open Database"}, "values": {"heat_of_solution_from_its_element_eV": null, "heat_of_solution_at_saturation_eV": null, "change_of_volume_Å3_per_solute_atom": null, "strongest_binding_with_a_neighbouring_vacancy_eV": null}, "ground_state": {"method": "r²SCAN", "program": "dft", "energy_above_hull_meV_per_atom": 0, "magnetic_order": "none"}, "notes_on_the_results": {"notes": ["With the Se on La2, a check fails. The crystal itself has a lower form, into which the defect lets it relax. With the atom put back, the supercell of 48 atoms relaxes to 5 meV per atom under the crystal, or 0.23 eV in all. There La has moved furthest, by 0.31 Å, and to within 0.1 Å the space group is P6_3/m. In a metal, so small a gain may come from the sampling of k-points. With a lone vacancy of La1, a check fails. One La lies 9.7 Å away, about as far as the supercell reaches, yet its bond to one La, which is 8.9 Å from the defect, goes from 3.78 to 3.51 Å. So the distortion may be that of the defect and its copies together, and a lone one's may differ. The crystal itself has a lower form, into which the defect lets it relax. With the atom put back, the supercell of 48 atoms relaxes to 5 meV per atom under the crystal, or 0.24 eV in all. There La has moved furthest, by 0.30 Å, and to within 0.1 Å the space group is P6_3/m. In a metal, so small a gain may come from the sampling of k-points. So the numbers below are only as calculated, and none counts as a value.", "Its heat of solution on La1 is −2.50 eV, counted from trigonal Se (space group P3_121), so dissolving it gives off heat. The heat would be −2.48 eV on La2. At saturation the heat on La1 is 2.01 eV, with a chemical potential, counted from the element at 0 K, of −4.51 eV for Se, in equilibrium with solid LaSe from the Materials Project. The higher the heat at saturation, the less dissolves.", "With the Se on La1, relaxing moves the nearest atoms: 12 La by 0.17 Å inwards on average. The Se stays on the site, and as nearest neighbours has 12 La at 3.50 to 3.65 Å. By the cell's stress and the host's bulk modulus, each atom of Se would shrink the crystal by 44.8 Å³, or 120% of a mean atom's volume. For the fixed cell's strain, 0.05 eV has been taken off its energy there. For a large misfit, larger cells changed the heats by up to 0.2 eV in our three tests, and may change them by more. This state has no moments, and no run started with one on the solute.", "Its binding energy with a vacancy of La1 at 3.78 Å is 0.85 eV, so they attract. There the Se, which is on La1, moves 0.10 Å towards the empty site. With other neighbours it is 0.51 eV for La2 at 3.72 Å. Each is counted from the solute and the vacancy in cells of their own, with every cell corrected for its strain. A lone vacancy takes 1.43 eV on La2 and 1.52 eV on La1. Each cell is also set against the host as that relaxes once the cell's defects are undone. Against the undistorted host, the binding of 0.85 eV would be 0.61 eV. No binding was calculated with the Se on La2, where its heat is within 0.1 eV of the lowest.", "No site between the atoms was calculated. Each cell was relaxed again after the Se, or a lone vacancy's neighbour, had been pushed 0.3 Å off its place, so that no symmetry could hold it. That lowered the cell's energy by 0.26 eV for the lone Se on La2, 0.24 eV for the lone vacancy of La1, 0.23 eV for the pair with a vacancy of La2 at 3.72 Å and 0.34 eV for the lone vacancy of La2, and the results above are for those forms. A lower form may still have been missed. Zero-point motion and the entropy of vibrations are left out."]}, "run_times": {"this_property": ["Choice of a supercell: 3 s on 16 vCPUs (Intel Xeon).", "r²SCAN single point, 3 runs (4 atoms, 1,500 k-points): 8 to 15 s each on 4 vCPUs (AMD EPYC), summing to 37 s.", "r²SCAN single point, 2 runs (47 atoms, 5×5×5 k-mesh): 2.0 to 3.0 min each on 16 vCPUs (AMD EPYC).", "r²SCAN relaxation in a fixed cell, 14 runs (12 k-points): from 28 s (48 atoms, 4 steps) to 8.8 min (48 atoms, 24 steps) on 16 vCPUs (AMD EPYC), summing to 47 min.", "r²SCAN single point, 5 runs (5×5×5 k-mesh): from 60 s (48 atoms) to 6.0 min (47 atoms) on 16 vCPUs (AMD EPYC), summing to 21 min.", "r²SCAN single point, 8 runs (5×5×5 k-mesh): from 28 min to 69 min (both of those: 47 atoms) on 16 vCPUs (AMD EPYC), summing to 7.2 h.", "r²SCAN relaxation in a fixed cell, 8 runs (12 k-points): from 34 s (48 atoms, 3 steps) to 6.5 min (47 atoms, 12 steps) on 16 vCPUs (AMD EPYC), summing to 26 min.", "Together these used 141 vCPU-hours.", "Its runs, timed or not, include those on the perfect crystal, but not any shared ones behind its elements' energies and its competing phases."]}}